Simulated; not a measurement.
{"formula": "Rh2ZnGe", "space_group": "Fm-3m", "property": "surface energy and work function", "of": {"face": "(1 1 0)", "termination": "Rh2ZnGe, with Rh2ZnGe at 2.12 Å beneath it as cut"}, "method": {"name": "r²SCAN on a slab", "program": "dft", "known_error": "In our r²SCAN tests, work functions were 0.2 eV too low on average and up to 0.7 (37 faces of 16 crystals), and five elements' mean surface energies within 21% of measurement; compounds' are untested."}, "notes": ["The surface stress is rough: in our test on one face of a metal, it went from 0.8 to 1.9 N/m with the mesh and the thickness.", "The cut breaks 15.7 Rh–Ge (2.60 Å), 15.7 Rh–Rh (3.00 Å) and 15.7 Rh–Zn (2.60 Å) bonds per nm², besides 15.7 Zn–Ge (3.00 Å) contacts, for the two new faces together.", "The slab is bare and stoichiometric. A learned potential (PET-OMat) chose its cut and starting positions, from which r²SCAN relaxed it. A reconstruction may have been missed, and no other thickness was tried."], "values": {"surface_energy_J_per_m2": 1.21, "work_function_eV": 4.92, "tensile_surface_stress_averaged_over_directions_N_per_m": 4.7, "outer_atoms_move_out_from_slab_middle_A": {"Zn": 0.29, "Ge": 0.05, "Rh": -0.14}}, "structure": {"cell": {"a": 5.995}, "sites": [["Rh", "8c", 0.25, 0.25, 0.25], ["Zn", "4a", 0, 0, 0], ["Ge", "4b", 0.5, 0.5, 0.5]], "relaxed_in": "r²SCAN", "starting_structure": "a calculated one from the Materials Project", "slab": {"atoms": 28, "thickness_A": 14.8, "surface_cell": {"a": 4.24, "b": 5.99, "gamma": 90.0}}}, "ground_state": {"method": "r²SCAN", "program": "dft", "energy_above_hull_meV_per_atom": 49, "magnetic_order": "none"}, "run_times": {"this_property": ["The learned potential PET-OMat, first guess at the structure, which DFT may not use (4 atoms): 10 s on 4 vCPUs (Intel Xeon).", "The learned potential PET-OMat, screening and relaxations of candidate slabs, 3 runs (at most 112 atoms): from 24 s (1 face) to 78 s (7 faces) on 16 vCPUs, summing to 2.3 min.", "r²SCAN relaxation in a fixed cell, 5 runs (cell with vacuum): from 11 s (16 atoms, 81 k-points, 5 steps) to 43 s (32 atoms, 45 k-points, 5 steps) on 16 vCPUs (AMD EPYC), summing to 2.4 min.", "r²SCAN single point, 5 runs: from 31 s (28 atoms, 130 k-points, cell with vacuum) to 4.2 min (40 atoms, 100 k-points, cell with vacuum) on 16 vCPUs, summing to 7.2 min.", "r²SCAN single point, 4 runs: from 18 s (4 atoms, 3,211 k-points) to 41 s (8 atoms, 2,200 k-points) on 4 vCPUs (AMD EPYC), summing to 2.0 min.", "Together these used 3.3 vCPU-hours.", "These runs were for 5 cuts of its faces together."]}}